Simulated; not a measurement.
{"formula": "SrSnO3", "space_group": "I4/mcm", "property": "point defect", "of": {"defect": "Cl on O's site", "site": ["O", "4a", 0, 0, 0.25]}, "method": {"name": "HSE06 supercell at one k-point, with the atoms held where r²SCAN left them after a search in PBEsol, and corrected for its size", "program": "VASP 6.6.1, with our DFT code for the band gap and the permittivities, and pydefect 0.10.1 for the correction", "known_error": "Twenty donors' levels were 0.13 eV from measured ones on average, but the eight deeper than 0.1 eV were 0.3 off and the worst 1.2."}, "notes": ["Only the nearest neighbours are listed, so longer bonds may be left out.", "The remaining notes are on the crystal's structure and ground state.", "A real form can lie above another if it is made at high pressure or temperature. DFT can also misrank two forms, as r²SCAN puts rutile above anatase, and hcp Co above bcc.", "The gap in r²SCAN is typically 20 to 30% too narrow, by our tests."], "caution": "Some of these results are doubtful; see the notes after them.", "values": {"host_band_gap_eV": 3.48, "stable_charges": [1, 0], "transition_levels": [{"charges": "+1/0", "above_valence_band_eV": 3.47, "below_conduction_band_eV": 0.01, "kind": "shallow donor"}]}, "structure": {"cell": {"a": 5.675, "c": 8.225}, "sites": [["Sr", "4b", 0, 0.5, 0.25], ["Sn", "4c", 0, 0, 0], ["O", "4a", 0, 0, 0.25], ["O", "8h", 0.1979, 0.6979, 0]], "relaxed_in": "r²SCAN", "starting_structure": "a calculated one from the Materials Project"}, "ground_state": {"method": "r²SCAN", "program": "our DFT code", "energy_above_hull_meV_per_atom": 7, "magnetic_order": "none"}, "notes_on_the_results": {"notes": ["Charges from +1 to −1 were calculated, in a supercell of 60 atoms whose images lie 9.9 Å apart. There, at one mean-value k-point, away from Γ, VASP relaxed seven defect structures with PBEsol, and then, with r²SCAN, the best at each charge that the defect held. A relaxation stops, often at its first step in the second functional, once it is predicted to gain under 4 meV more in the first or 8 meV in the second, and that gain is counted. One that runs out of steps may have up to 50 meV left. The size correction (after Kumagai and Oba) uses a static permittivity of 15.2 to 18.8 by axis. Of two sites it is on the one that is lowest at a charge of +1, by 0.17 eV in PBEsol. Its other charges were started only there, and on another site its levels may differ.", "VASP then ran HSE06 on two of the defect's structures and on the perfect cell, with the atoms held. Those are the states that were stable in r²SCAN or might become so, and the hybrid hasn't tested any other charge. The valence-band top is the perfect cell's highest level, moved by r²SCAN's step from its k-point to the true top, and the gap of 3.5 eV is HSE06's by our DFT code. These values leave out spin–orbit coupling, which hardly changes the ground state's gap.", "As the Fermi level rises through the gap, the defect's charge goes from +1 to 0. (+1/0) is shallow: no deeper state of its electron was found, and a hydrogen-like model with a calculated band mass of 0.31 free-electron masses binds it by roughly 0.014 eV. No negative state was found to be stable in the gap.", "Counting from the valence-band top, the study from r²SCAN's energies, in the same gap, has (+1/0) shallow, about 0.014 eV from the conduction-band bottom by a hydrogen-like model.", "At a charge of +1, it has 2 Sn at 2.43 Å, 4 Sr at 2.81 to 3.19 Å and 2 O at 2.93 Å, where O had 2 Sn at 2.06 Å, 4 Sr at 2.84 Å and 2 O at 2.90 Å.", "In HSE06 some of the charge is in a band at a charge of 0, so that state is left out.", "At a charge of −1 the extra electrons spread widely from each of the search's usual starting structures that settled in PBEsol, whose conduction band lies too low. So two distorted starting structures were relaxed again at a k-point where that band lies 1.05 eV higher. None gave a settled structure with those electrons localised in the gap. A DX centre isn't ruled out.", "These further numbers aren't settled. A state at a charge of 0 isn't counted, since some of the charge is in a band. If it is counted, then by HSE06's own states, at +1 and 0, (+1/0) lies 0.72 eV inside the conduction band. The energy of so spread an electron depends on the cell. At its one k-point, the perfect crystal's lowest empty level lies 1.03 eV above the conduction-band bottom, and the electron gains up to 0.16 eV by exchange with itself.", "A shallow level's depth isn't the hybrid's own, since the model takes its mass and permittivity from the study in r²SCAN. HSE06 often makes so wide a gap too narrow, by a few tenths of an eV or, in the widest, by over 2 eV, so levels may lie further from one edge or both than is given, and one just inside the true gap may be missed.", "The remaining notes are on the crystal's structure and ground state.", "The crystal lies 7 meV per atom above another structure of this formula, a measured one (COD 9014162) in space group Pnma."]}, "run_times": {"this_property": ["Our DFT code, HSE06 single point with band energies (10 atoms, 75 k-points, bands at 3 k-points): 27 s on 16 vCPUs (AMD EPYC).", "Our DFT code, r²SCAN single point with band energies (10 atoms, 5×5×5 k-mesh, bands at 4 k-points): 6 s on 4 vCPUs (AMD EPYC).", "Our DFT code, r²SCAN DFPT Γ-point phonons, permittivity and Born charges with their ground state (10 atoms, 5×5×5 k-mesh, further k-points of its own for the field's response): 19 s on 16 vCPUs (AMD EPYC).", "pydefect, finite-size charge corrections, 7 runs: 2 to 3 s each on 4 vCPUs, summing to 16 s.", "Its runs, timed or not, include those on the perfect crystal, and the semilocal search for the defect's structures."]}}